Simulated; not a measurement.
{"formula": "CaMnTeO6", "space_group": "P-31c", "property": "band gap and magnetic moments under pressure", "method": {"name": "r²SCAN+U (U = 1.7 eV on Mn), from cells of slightly less and more volume with the shape and atoms relaxed, at 0 K", "program": "dft", "known_error": "In our tests of r²SCAN on nine mostly stiff crystals without moments, the gap's dE/d ln V was on average 1.0 eV from the measured one and its dE/dP 7 meV per GPa, though a soft crystal's error per GPa can be many times that, and those tests say nothing of a magnet's slopes."}, "notes": ["The slopes leave out spin–orbit coupling, which can change them.", "The remaining notes are on the crystal's structure and ground state.", "In our tests on oxides, the gap in r²SCAN with a U missed measured ones by 0.5 eV on average, and was about as often too wide as too narrow.", "r²SCAN+U can choose the wrong magnetic order, or give one to a crystal that really has none."], "structure": {"cell": {"a": 5.051, "c": 10.109}, "sites": [["Ca", "2b", 0, 0, 0], ["Mn", "2c", "1/3", "2/3", 0.25], ["Te", "2d", "2/3", "1/3", 0.25], ["O", "12i", 0.0032, 0.3733, 0.145]], "relaxed_in": "r²SCAN+U (U = 1.7 eV on Mn)", "starting_structure": "a calculated one from the Alexandria database"}, "values": {"gap_slope_with_pressure_meV_per_GPa": 21.9, "gap_slope_with_log_volume_eV": -2.33, "least_direct_gap_slope_with_log_volume_eV": -2.35, "log_moment_slope_with_log_volume": 0.25, "hydrostatic_bulk_modulus_GPa": 106}, "ground_state": {"method": "r²SCAN+U", "program": "dft", "energy_above_hull_meV_per_atom": 0, "band_gap_eV": 3.02, "band_gap_with_spin_orbit_eV": 3.01, "magnetic_order": "antiferromagnetic"}, "notes_on_the_results": {"notes": ["With 2% less and more volume (steps of 0.02 in ln V), and the shape and atoms relaxed, in the same magnetic order, the pressure changes by +2.23 and −2.03 GPa, which is a bulk modulus of 106 GPa. Each 1% of volume changes a by 0.17% and c by 0.66%.", "The r²SCAN+U gap changes by +46 meV when squeezed and by −47 meV when stretched, so dE/d ln V is −2.33 eV and dE/dP is 21.9 meV per GPa.", "The least direct gap changes by +47 meV when squeezed and by −47 meV when stretched, so its dE/d ln V is −2.35 eV and its dE/dP is 22.1 meV per GPa.", "The integral of the spin density's size, which is 0.38 μB per atom, changes by −0.50% when squeezed and by +0.51% when stretched, so d ln m/d ln V is 0.25."]}, "run_times": {"this_property": ["r²SCAN+U relaxation in a fixed cell, 7 runs (36 atoms, 90 k-points, spin-polarised): from 31 s (1 step) to 1.7 min (5 steps) on 16 vCPUs (AMD EPYC), summing to 7.2 min.", "r²SCAN+U single point with band energies, 3 runs (36 atoms, 90 k-points, bands at 63 k-points, spin-polarised): 64 s to 1.7 min each on 16 vCPUs (AMD EPYC), summing to 4.3 min.", "Together these used 3.1 vCPU-hours."]}}